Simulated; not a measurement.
{"formula": "Sc3In", "space_group": "Pmmn", "property": "orbital make-up of the electronic states", "method": {"name": "r²SCAN, with Löwdin's projections of the states", "program": "our DFT code", "known_error": "In our tests on 61 crystals, our DFT code and VASP agreed within 0.05 eV on a centre and 1 point on a share nine times in ten, but another choice of orbitals often changes a share by 10 to 60% of itself, and typically moves a centre by 0.1 eV, or by 0.3 for an early metal's d and 0.7 for a metal's p."}, "notes": ["Our DFT code projects the states on free atoms' orbitals, made orthogonal by Löwdin's method, and our own script averages over energy, so counts and shares are approximate.", "A shell's centre is the mean energy of the middle 80% of its filled states, over all its element's atoms, and its marks are the means around their 10% and 90% points. Its count includes its share of the bonds, so a formally empty shell has one too.", "Energies are from the Fermi level, and states are counted down to −17 eV. A shell may have gaps between its marks, so its centre is a mean and needn't be a level. Weight in a distant band can pull a mark far out, and the centre too.", "Densities of states are of both spins, and are converged to about 5%, except beside narrow peaks and in dips. Those at the Fermi level are averaged over about 0.1 eV, so beside a steep edge they take in its tail.", "The rest of the states lies in shells that aren't named, such as most elements' outer s, or in no orbital, as between the atoms. Most metals' empty p shells aren't projected on, so their neighbours' counts and shares take in part of that weight.", "The d shell of Sc is wide enough to take in part of the neighbours' states, so its weight in the filled states and at the Fermi level can be too high.", "These states are calculated without spin–orbit coupling, which would split In 5p.", "The remaining notes are on the crystal's structure and ground state.", "r²SCAN can give a metal moments that are too large, or that the real one lacks, and can choose the wrong order."], "structure": {"origin_choice": 2, "cell": {"a": 5.174, "b": 6.292, "c": 5.7}, "sites": [["Sc", "2a", 0.25, 0.25, 0.139], ["Sc", "4e", 0.25, 0.0029, 0.6586], ["In", "2b", 0.25, 0.75, 0.1676]], "relaxed_in": "r²SCAN", "starting_structure": "a calculated one from the Open Quantum Materials Database"}, "values": {"filled_shells": {"Sc 3d": {"electrons_per_atom": 1.8, "centre_eV": -1.05, "lower_mark_eV": -3.2, "upper_mark_eV": -0.2}, "In 5s": {"electrons_per_atom": 1.2, "centre_eV": -5.92, "lower_mark_eV": -6.8, "upper_mark_eV": -3.7}, "In 5p": {"electrons_per_atom": 2.9, "centre_eV": -1.98, "lower_mark_eV": -3.5, "upper_mark_eV": -0.8}}, "states_at_the_fermi_level_per_eV_per_atom": 0.66, "mean_states_per_eV_per_atom_in_ranges_from_the_fermi_level": {"−1.5 to 0 eV": 0.96, "−0.3 to 0 eV": 0.75, "0 to 0.3 eV": 0.79, "0 to 1.5 eV": 1.12}, "shares_at_the_fermi_level_percent": {"Sc 3d": 84, "In 5p": 6, "the rest": 10}, "states_at_the_fermi_level_per_eV_per_atom_of_its_element": {"Sc 3d": 0.73, "In 5s": 0.01, "In 5p": 0.17}}, "ground_state": {"method": "r²SCAN", "program": "our DFT code", "energy_above_hull_meV_per_atom": 36, "magnetic_order": "ferromagnetic"}, "notes_on_the_results": {"notes": ["Within 1.5 eV of the Fermi level the density of states, per eV and atom and averaged over about 0.1 eV, is highest (1.72) at +0.85 eV. Within 1.5 eV of the Fermi level it is lowest (0.66) at the Fermi level.", "The remaining notes are on the crystal's structure and ground state.", "The crystal lies 36 meV per atom above another structure of this formula, a measured one (COD 2310365) in space group P6_3/mmc."]}, "run_times": {"this_property": ["Our DFT code, r²SCAN single point with density of states (8 atoms, 252 k-points, 1,716-point k-mesh for the density of states, spin-polarised): 36 s on 16 vCPUs (AMD EPYC)."]}}